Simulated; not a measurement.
{"series": "H₂ through openings in monolayer 1H-MoTe₂", "what_changes": "the opening", "about": "These values are gathered from the members' own records, and the series may have further members that aren't given here. A pair of members is compared in the methods that have both. The methods disagree on it if two put it in opposite orders, each by more than any stated margin, and it's otherwise too close to tell if one is within that margin. Signs are counted likewise. A percentage is null where the mean size is within the margin. Agreement between methods doesn't show that they're right.", "quantities": [{"quantity": "the lowest unbonded minimum that was found at the opening before any hump of the way through, from above, over the free gas and the empty sheet (negative where it binds), in eV", "methods_and_checks": ["Plane-wave PAW DFT in VASP 6.6.1, on a neutral, free-standing sheet. r²SCAN+rVV10 (in TaS₂ and NbS₂, rev-vdW-DF2) relaxed the minima and paths, which the learned potential PET-MAD-S 1.6 proposed, and the other functionals are single points at its structures. Energies are static, with no zero-point terms. This kind missed four of its five marks against measurements, in r²SCAN+rVV10, one of them only for want of two rates. The barriers out of bilayer silica's cage for Ar, Kr and Xe are 1% under, 11% over and 22% over those that we infer from release temperatures on Ru (Zhong et al., Adv. Funct. Mater. 29, 1806583), so their rise from Ar to Xe is 57% too steep. Ten wells on graphene are 19% deeper in all than values scaled from graphite's, and neon's twice as deep. Three wells' heights are within 4%. Of twelve measured limits on rates through perfect sheets, ten are met, and for two we have no rate. We found no measured barrier for a known vacancy, boundary or hole, so those are unchecked. The search can miss a lower path or minimum. Eight random cases were searched again, harder and from another seed: seven gave the same within 2 meV, and one a top 16% higher. In cells 1.8 times as large, three cases on graphene and h-BN had tops and wells within 7%. The other functionals are at the main one's lattice constant, so part of their spread is strain. In graphene and h-BN, RPBE gains about 0.8 eV for each Å by which the sheet's bonds lengthen in all, which can be most of a low barrier, and rev-vdW-DF2 a third of that. On the chalcogenides that turns the relaxations' noise into up to 0.01 eV, or all of helium's well. "], "members": [{"member": "no defect", "r²SCAN+rVV10": -0.029, "HSE06+D3(BJ)": -0.049, "rev-vdW-DF2": -0.046, "RPBE+D3(0)": -0.062}, {"member": "one Te vacancy in the upper face", "r²SCAN+rVV10": -0.078, "HSE06+D3(BJ)": -0.12, "rev-vdW-DF2": -0.086, "RPBE+D3(0)": -0.107}], "agreement": {"margin": 0.02, "all methods": {"on_each_member's_sign": {"agree": 2, "disagree": 0}, "on_each_pair's_order": {"agree": 1, "disagree": 0}}, "HSE06+D3(BJ) against r²SCAN+rVV10": {"on_each_member's_sign": {"agree": 2, "disagree": 0}, "on_each_pair's_order": {"agree": 1, "disagree": 0}, "mean_difference": -0.031, "mean_absolute_difference_as_percent_of_the_mean_size": 57.9, "mean_absolute_difference_in_changes_between_members_as_percent_of_their_mean_size": 44.9}, "rev-vdW-DF2 against r²SCAN+rVV10": {"on_each_member's_sign": {"agree": 2, "disagree": 0}, "on_each_pair's_order": {"agree": 1, "disagree": 0}, "mean_difference": -0.0125, "mean_absolute_difference_as_percent_of_the_mean_size": 23.4, "mean_absolute_difference_in_changes_between_members_as_percent_of_their_mean_size": 18.4}, "RPBE+D3(0) against r²SCAN+rVV10": {"on_each_member's_sign": {"agree": 2, "disagree": 0}, "on_each_pair's_order": {"agree": 1, "disagree": 0}, "mean_difference": -0.031, "mean_absolute_difference_as_percent_of_the_mean_size": 57.9, "mean_absolute_difference_in_changes_between_members_as_percent_of_their_mean_size": 8.2}}}]}